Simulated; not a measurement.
{"formula": "ZrP2S6", "space_group": "R3", "property": "band gap", "method": {"name": "HSE06, without phonons or spin–orbit coupling, but for the values that name the coupling", "program": "our DFT code", "known_error": "In our tests on 150 semiconductors to which it gave 1 to 4 eV, HSE06 missed the measured gap by 0.3 eV on average, and was up to about 1 eV too narrow in ionic ones."}, "notes": ["HSE06's band edges were sought on its k-mesh, at points where the ground state's bands lie at or near their edges, and where its own levels pointed to a narrower gap. So a place that symmetry doesn't fix is usually taken from those bands, and is only rough.", "Coordinates of k are in the reciprocal axes of the conventional cell."], "caution": "The crystal's structure or ground state is in some doubt; see the notes after the results.", "values": {"band_gap_eV": 2.72, "gap_type": "indirect", "valence_top_at": "near k = (0.61, −0.32, 0.95)", "conduction_bottom_at": "near k = (0.25, 0.25, 0)", "least_direct_gap_eV": 2.78, "least_direct_gap_at": "near k = (0.57, −0.29, 0.2)", "band_gap_with_spin_orbit_eV": 2.7}, "structure": {"cell": {"a": 6.161, "c": 19.388}, "sites": [["Zr", "3a", 0, 0, 0], ["P", "3a", 0, 0, 0.2763], ["P", "3a", 0, 0, 0.3894], ["S", "9b", 0.0316, 0.3372, 0.0848], ["S", "9b", 0.0341, 0.699, 0.9143]], "relaxed_in": "r²SCAN+rVV10", "starting_structure": "a calculated one from the Alexandria database"}, "ground_state": {"method": "r²SCAN+rVV10", "program": "our DFT code", "energy_above_hull_meV_per_atom": 11, "band_gap_eV": 2.1, "magnetic_order": "none"}, "repeats": [{"of": "relaxation and ground state", "report": ["VASP relaxed ZrP₂S₆ again in r²SCAN+rVV10, from our DFT code's structure but with its own starting spins, with VASP's own PAW files and energies of the elements. Our DFT code's values are in brackets.", "It has space group R3, with a = 6.160 Å (6.161 Å), c = 19.368 Å (19.388 Å), and no atom shifted by more than 0.002 Å within the cell.", "Formation energy: −0.784 eV per atom (−0.784).", "Volume: 23.57 Å³ per atom (23.61).", "Gap in HSE06: 2.72 eV (2.72).", "Gap in r²SCAN+rVV10: 2.10 eV (2.10).", "For the gap, VASP ran HSE06 on a coarse k-mesh. Its gap is corrected by the change in our DFT code's from that mesh to the ground state's, which is under 0.01 eV."], "run_times": {"this_calculation": ["The learned potential PET-OMat, finite-difference Hessian to precondition DFT's relaxation, 2 runs (9 atoms): 9 to 10 s each on 4 vCPUs (AMD EPYC).", "Our DFT code, HSE06 single point with band energies (9 atoms, 16 k-points, bands at 3 k-points): 12 s on 16 vCPUs (AMD EPYC)."]}}, {"of": "a study of the band edges with spin–orbit coupling", "report": ["VASP calculated the crystal again in r²SCAN with spin–orbit coupling, self-consistently and with no atom moved. VASP's levels were taken at the k-points of our DFT code's edges. The bands without the coupling are our DFT code's, and so is the finding of which levels have opposed spins.", "Band gap with the coupling: 2.09 eV, indirect, from a point near k = (0.6, −0.31, 1.04) to a point near k = (0.25, 0.25, 0). Here k is in the reciprocal axes of the conventional cell.", "Without the coupling, neither edge is a threefold level that lies clear of the other bands, so no split-off energy is given.", "Spins at the valence edge: the band's two branches lie 9.3 meV apart. The edge is a valley away from the k-points at which time reversal makes them meet, so it has no linear coefficient.", "Spins at the conduction edge: the band's two branches lie 35 meV apart. The edge is a valley away from the k-points at which time reversal makes them meet, so it has no linear coefficient."]}], "notes_on_the_results": {"notes": ["At their nearest, the two edges' k-points lie 0.22 Å⁻¹ apart.", "The gap with spin–orbit coupling is HSE06's, less the 0.02 eV that the coupling takes from the gap in r²SCAN on this structure.", "The remaining notes are on the crystal's structure and ground state.", "The crystal lies 11 meV per atom above another structure of this formula, one from the Materials Project in space group P4_2/m."]}, "run_times": {"this_property": ["Our DFT code, HSE06 single point with band energies (9 atoms, 4×4×4 k-mesh, bands at 2 k-points): 26 s on 16 vCPUs (AMD EPYC).", "Our DFT code, r²SCAN single point, 2 runs (9 atoms): 4 s (4×4×4 k-mesh) and 12 s (200 k-points) on 4 vCPUs (AMD EPYC).", "Our DFT code, r²SCAN single point with band energies, 3 runs (9 atoms, 4×4×4 k-mesh): from 11 s (bands at 39 k-points) to 14 s (bands at 65 k-points) on 4 vCPUs (AMD EPYC), summing to 36 s.", "Our DFT code, r²SCAN+SOC single point with band energies (9 atoms, 4×4×4 k-mesh, with a search for the band edges over many further k-points): 17 s on 16 vCPUs (AMD EPYC).", "Together these used 15 vCPU-minutes.", "Of these, the runs added for a study of the band edges with spin–orbit coupling (methods run: r²SCAN, r²SCAN+SOC) used 8.0 vCPU-minutes.", "A calculation may also rest on runs that weren't added for it."]}}